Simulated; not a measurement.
{"formula": "Cr2MnIr9", "space_group": "P-1", "property": "Mössbauer parameters", "of": {"nucleus": "193Ir"}, "method": {"name": "r²SCAN", "program": "dft", "known_error": "These runs use the DFT code's usual PAW data, as the ground state did."}, "notes": ["The hyperfine field rests on the calculated magnetic order, leaves out its orbital and dipolar parts, which can be as large, and isn't given as a value. It has hardly been tested at this nucleus, and may be several times off.", "Spin–orbit coupling is left out, which can move the gradients at and beside Ir. In our tests it moved some heavy elements' by next to nothing, and Bi's in Bi₂Se₃ by over half.", "The gradients are those of the magnetic state, whose order, uneven filling of the orbitals or slight distortion can give a site a gradient or an asymmetry that the structure's symmetry forbids.", "Where the asymmetry is near 1, the signs and Vzz's axis say little.", "The remaining notes are on the crystal's structure and ground state.", "r²SCAN puts the magnetic metals Cr, Fe and Co too low in energy beside many of their compounds, so one that has been made can seem unstable, most of all where that element is among its competing phases.", "r²SCAN can give a metal moments that are too large, or that the real one lacks, and can choose the wrong order."], "caution": "Some of these results are doubtful; see the notes after them.", "values": {"sites": {"Ir1": {"isomer_shift_mm_per_s": 0.39, "quadrupole_splitting_mm_per_s": -0.72, "Vzz_1e21_V_per_m2": -4.68, "asymmetry": 0.14, "Vzz_axis": "towards a neighbouring Ir", "contact_hyperfine_field_T": null}, "Ir2": {"isomer_shift_mm_per_s": 0.41, "quadrupole_splitting_mm_per_s": -0.75, "Vzz_1e21_V_per_m2": -4.33, "asymmetry": 0.89, "Vzz_axis": "at 51° to its shortest bond (to Cr)", "contact_hyperfine_field_T": null}, "Ir3": {"isomer_shift_mm_per_s": 0.29, "quadrupole_splitting_mm_per_s": 0.42, "Vzz_1e21_V_per_m2": 2.72, "asymmetry": 0.25, "Vzz_axis": "at 84° to its shortest bond (to Cr)", "contact_hyperfine_field_T": null}, "Ir4": {"isomer_shift_mm_per_s": 0.55, "quadrupole_splitting_mm_per_s": -0.48, "Vzz_1e21_V_per_m2": -2.85, "asymmetry": 0.73, "Vzz_axis": "at 57° to its shortest bond (to Ir)", "contact_hyperfine_field_T": null}, "Ir5": {"isomer_shift_mm_per_s": 0.52, "quadrupole_splitting_mm_per_s": -0.41, "Vzz_1e21_V_per_m2": -2.38, "asymmetry": 0.84, "Vzz_axis": "at 86° to its shortest bond (to Ir)", "contact_hyperfine_field_T": null}}, "mean_isomer_shift_mm_per_s": 0.44}, "structure": {"cell": {"a": 4.68, "b": 6.011, "c": 6.055, "alpha": 84.08, "beta": 82.76, "gamma": 82.56}, "sites": [["Cr", "2i", 0.2465, 0.913, 0.5823], ["Mn", "1a", 0, 0, 0], ["Ir", "1h", 0.5, 0.5, 0.5], ["Ir", "2i", 0.0052, 0.3291, 0.6656], ["Ir", "2i", 0.2461, 0.5865, 0.9149], ["Ir", "2i", 0.2524, 0.2432, 0.2563], ["Ir", "2i", 0.4964, 0.1639, 0.8345]], "relaxed_in": "r²SCAN", "starting_structure": "a calculated one from the Alexandria database"}, "ground_state": {"method": "r²SCAN", "program": "dft", "energy_above_hull_meV_per_atom": 96, "magnetic_order": "antiferromagnetic"}, "notes_on_the_results": {"notes": ["The parameters are for atoms at rest. Velocities are for the γ ray of 73 keV. The splitting has the sign of eQVzz, for the ground level's tabulated quadrupole moment Q of +751 mb (Stone, IAEA, INDC(NDS)-0833, 2021). A site's number counts its element's sites in the structure's order.", "At Ir1 the calculation gives a contact hyperfine field of size 13.8 T.", "At Ir2 the calculation gives a contact hyperfine field of size 12.2 T.", "At Ir3, a coarser mesh of k-points changes the quadrupole splitting by 0.03 mm/s.", "At Ir3 the calculation gives a contact hyperfine field of size 1.1 T.", "At Ir4, a coarser mesh of k-points changes the quadrupole splitting by 0.03 mm/s.", "At Ir4 the calculation gives a contact hyperfine field of size 25.3 T.", "At Ir5, a coarser mesh of k-points changes the quadrupole splitting by 0.03 mm/s.", "At Ir5 the calculation gives a contact hyperfine field of size 18.9 T.", "By Löwdin's projections in the DFT code, Ir1's d orbitals hold 7.88 electrons, and dxy + dx²−y² − (dxz + dyz)/2 − dz² is −0.05, with z along the axis of Vzz; Ir2's d orbitals hold 7.90 electrons, and dxy + dx²−y² − (dxz + dyz)/2 − dz² is −0.02, with z along the axis of Vzz; Ir4's d orbitals hold 7.91 electrons, and dxy + dx²−y² − (dxz + dyz)/2 − dz² is 0.00, with z along the axis of Vzz. These counts move charge from anions to cations, so they compare only between sites with like neighbours, and to about 0.03 electron. A positive imbalance makes Vzz more positive, but uneven p orbitals, which aren't counted, often outweigh it.", "The isomer shift is against Ir metal, from the density at the nucleus by a straight line that is fitted to the measured shifts of 7 sites. So few sites make the known error itself unsure, and five of them are complex ions, which we calculated in salts of our own choice."]}, "run_times": {"this_property": ["r²SCAN single point with electric field gradients (24 atoms, 594 k-points, spin-polarised): 8.0 min on 60 vCPUs (Intel Xeon).", "r²SCAN single point with electric field gradients on a coarser k-mesh as a check (24 atoms, 280 k-points, spin-polarised): 6.1 min on 16 vCPUs (Intel Xeon).", "r²SCAN single point (24 atoms, 288 k-points, spin-polarised): 11 min on 16 vCPUs (Intel Xeon).", "Together these used 12 vCPU-hours."]}}